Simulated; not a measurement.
{"formula": "Hf7ZrO16", "space_group": "P1", "property": "surface energy and band edges", "of": {"face": "(0 1 -1)", "terminations": ["half a plane of O, with 2 O at 0.81 Å, O at 1.19 Å, Hf at 1.60 Å, Hf at 1.70 Å, Hf at 1.79 Å and HfO at 1.90 Å beneath it as cut", "half a plane of O, with O at 0.27 Å, O at 0.40 Å, O at 0.52 Å and ZrO at 1.07 Å beneath it as cut"]}, "method": {"name": "r²SCAN on a slab", "program": "dft"}, "notes": ["The cut leaves half of one plane on each side, and a face that ends in a whole plane can have very different values.", "The cut breaks 14.3 Hf–O (2.03 to 2.24 Å) and 2.2 Zr–O (2.26 Å) bonds per nm², for the two new faces together.", "The slab's two sides differ, so its energy and stress are their means, and any pair of numbers is in the order of the terminations.", "The slab is bare and stoichiometric. A learned potential (PET-OMat) chose its cut.", "The values leave out spin–orbit coupling.", "The remaining notes are on the crystal's structure and ground state.", "The gap in r²SCAN is typically 20 to 30% too narrow, by our tests."], "caution": "Some of these results are doubtful; see the notes after them.", "structure": {"cell": {"a": 7.137, "b": 7.146, "c": 7.276, "alpha": 119.25, "beta": 119.16, "gamma": 90.33}, "sites": [["Hf", "1a", 0, 0, 0], ["Hf", "1a", 0.0167, 0.0165, 0.4999], ["Hf", "1a", 0.0326, 0.5323, 0.5653], ["Hf", "1a", 0.0493, 0.5493, 0.065], ["Hf", "1a", 0.4997, 0.4991, 0.0001], ["Hf", "1a", 0.5324, 0.0313, 0.5646], ["Hf", "1a", 0.5497, 0.0486, 0.0646], ["Zr", "1a", 0.5174, 0.5161, 0.5013], ["O", "1a", 0.0004, 0.8604, 0.6645], ["O", "1a", 0.1216, 0.3709, 0.7642], ["O", "1a", 0.1782, 0.928, 0.3012], ["O", "1a", 0.1861, 0.5481, 0.398], ["O", "1a", 0.3207, 0.1787, 0.1639], ["O", "1a", 0.3693, 0.7268, 0.8975], ["O", "1a", 0.389, 0.1384, 0.8005], ["O", "1a", 0.4096, 0.6602, 0.2634], ["O", "1a", 0.5011, 0.359, 0.6654], ["O", "1a", 0.6224, 0.8726, 0.7653], ["O", "1a", 0.6784, 0.4272, 0.2992], ["O", "1a", 0.6877, 0.0481, 0.3991], ["O", "1a", 0.8202, 0.6811, 0.1643], ["O", "1a", 0.8688, 0.2279, 0.8988], ["O", "1a", 0.8918, 0.6402, 0.802], ["O", "1a", 0.9104, 0.1598, 0.2646]], "relaxed_in": "r²SCAN", "starting_structure": "an ordered model of a disordered alloy, made by putting other elements into a structure from the Materials Project or the Crystallography Open Database and relaxing it with the learned potential PET-OMat", "slab": {"atoms": 144, "thickness_A": 17.7, "surface_cell": {"a": 7.28, "b": 12.46, "gamma": 91.4}}}, "values": {"mean_surface_energy_J_per_m2": null, "ionisation_energy_eV": null, "electron_affinity_eV": null}, "ground_state": {"method": "r²SCAN", "program": "dft", "energy_above_hull_meV_per_atom": 20, "magnetic_order": "none"}, "notes_on_the_results": {"notes": ["As cut, the slab has an electric field inside, from a polar cut or from charge that passes between its sides, and it wasn't relaxed. Another termination of this face needn't have one. Such a field tilts a slab's levels, and makes its energy depend on its thickness. So its figures are unreliable, and none is given as a value."], "on_the_method": {"known_error": "None applies, since it gives no value."}}, "run_times": {"this_property": ["The learned potential PET-OMat, first guess at the structure, which DFT may not use (24 atoms): 11 s on 4 vCPUs (Intel Xeon).", "The learned potential PET-OMat, screening and relaxations of candidate slabs, 6 runs (at most 128 atoms): from 76 s (1 face) to 4.9 min (13 faces) on 16 vCPUs, summing to 19 min.", "r²SCAN single point, 49 runs: from 21 s (96 atoms, 2 k-points, cell with vacuum) to 22 min (144 atoms, 40 k-points, cell with vacuum) on 16 vCPUs (AMD EPYC), summing to 3.9 h.", "r²SCAN single point, 8 runs: from 21 s to 46 s (both of those: 24 atoms, 45 k-points) on 4 vCPUs (AMD EPYC), summing to 4.4 min.", "r²SCAN relaxation in a fixed cell, 8 runs (cell with vacuum): from 30 s (48 atoms, 9 k-points, 5 steps) to 6.1 min (144 atoms, 6 k-points, 8 steps) on 16 vCPUs (AMD EPYC), summing to 16 min.", "r²SCAN single point with band energies, 4 runs (cell with vacuum): from 83 s (72 atoms, 9 k-points, bands at 20 k-points) to 6.4 min (144 atoms, 6 k-points, bands at 17 k-points) on 16 vCPUs (AMD EPYC), summing to 14 min.", "r²SCAN single point with band energies (24 atoms, 3×3×3 k-mesh, bands at 1 k-point): 26 s on 4 vCPUs (AMD EPYC).", "HSE06 single point with band energies (24 atoms, 3×3×3 k-mesh, bands at 3 k-points): 58 s on 16 vCPUs (AMD EPYC).", "HSE06 single point, 3 runs (cell with vacuum): from 12 min (48 atoms, 4 k-points) to 97 min (96 atoms, 2 k-points) on 16 vCPUs (AMD EPYC), summing to 2.0 h.", "HSE06 single point, unfinished (72 atoms, 4 k-points, cell with vacuum): 5.0 h on 16 vCPUs (AMD EPYC).", "Together these used 190 vCPU-hours.", "These runs were for 15 cuts of its faces together."]}}